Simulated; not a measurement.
{"title": "Ligand's removal by adsorbed hydrogen, on bare Cu(111): first CpH dissociates at a bond to H; and in this step the two parts join again and leave", "sort": "ligand's removal by adsorbed hydrogen", "process": "Steps of this sort occur in the reducing step of a metal's deposition. These molecules and this surface are one of many combinations that were calculated for comparison, and need not be a working process.", "equation": "C₅H₅* + H* → CpH", "notation": "A star marks what is bound to the surface.", "surface": "bare Cu(111), carrying the product of CpH → C₅H₅* + H*", "molecules": ["CpH, cyclopentadiene"], "series": [{"series": "on several surfaces: first CpH dissociates at a bond to H; and in this step the two parts join again and leave", "what_changes": "the surface", "here": "bare Cu(111)"}, {"series": "on bare Cu(111): first HL dissociates at a bond to H; and in this step the two parts join again and leave", "what_changes": "the ligand L", "here": "Cp"}], "method": {"slab": "The slab was cut from the bulk crystal, with 4 atomic layers. The lowest 2 are held at the bulk's places. The cell has r²SCAN+rVV10's own lattice constants. For this record DFT relaxed all but the 32 held atoms of the slab's 75 (Cu₆₄C₅H₆), in a periodic cell of 10.07 by 10.07 Å at 120° (0.88 nm²) that is 22.5 Å high.", "dft": "Plane-wave PAW DFT in our DFT code, with a cutoff of 510 eV (around which the plane waves fade out), a 4×4 mesh of k-points shifted from Γ by 0.5 and 0.5 of a step, Gaussian smearing of 0.2 eV and a dipole correction. Each gas is one molecule in a box, at the same cutoff. Structures were converged on r²SCAN+rVV10's own forces, to 0.03 eV/Å unless a doubt says otherwise, by our optimiser, in which a learned potential only chooses the next point. Each energy is then a single point with a search for lower electronic states, magnetic ones included. The values in rev-vdW-DF2 and RPBE are such single points on r²SCAN+rVV10's structures, and not those methods' own minima or saddles. RPBE has no dispersion term, so can put a state that dispersion binds, as it does a large adsorbed molecule, far too high.", "search": "Paths were searched with the potential PET-MAD (PET-MAD-S 1.6, learned from r²SCAN without spin), with D3(BJ) added. From 5 choices of reacting atoms it relaxed 195 poses with the bonds half made, tried to climb from 7 of them to saddles, and drove the bonds from 20 other starts, and found 16 paths, repeats included. A second learned potential made 133 further searches for saddles. 4 of the lowest paths were then tried in DFT. The record gives one that runs downhill from the gas if there is one, and otherwise the lowest, preferring those without side reactions. Each saddle has a negative curvature in DFT, and was followed down on both sides. A lower path, or another reaction altogether, may exist.", "zero_point_terms": "They are harmonic, from the vibrations of 17 atoms at and around the reacting bonds, with all the others held. Each is for r²SCAN+rVV10's own states, and needn't suit a method whose value is between others.", "warnings": "The optimiser's points go through the program's interface for dynamics, which can warn of a trajectory's energy whenever the search jumps to an unrelated structure. A real change of electronic state at a given structure shows against its single point, and is then listed as a doubt."}, "known_errors": ["Too few measurements were found to check this sort of step. Against the barrier to H₂'s desorption from Cu(111), derived from experiments, r²SCAN+rVV10 was 0.10 eV too high (11% of its size). On the same structures the error was 0.01 eV (1%) in rev-vdW-DF2, 0.01 eV (1%) in RPBE.", "In 97 random steps of this kind, searched with one potential, a second search with twice the tries found a path more than 0.1 eV lower, or one with no barrier, in 16, where barriers averaged 0.9 eV. Three slower ones hadn't ended, and neither search can find a mechanism that wasn't among its routes.", "On our structures, mostly of non-metals, VASP's single points repeated 133 of r²SCAN+rVV10's barriers to 0.008 eV on average (1% of their mean size), and 159 reaction energies to 0.012 eV (1%). A finer k-mesh moved such values by under 0.01 eV on average (under 1%), and by 0.17 eV at most.", "Energies are electronic ones, extrapolated to no smearing, with no zero-point, thermal or entropy terms and no spin–orbit coupling. They hold for this slab and coverage, and the slab's size wasn't varied for this case."], "reacting_bonds": {"site_and_mechanism": "from neighbouring sites", "bonds_to_form": ["H72–C67"], "bonds_free_to_break_or_stay": ["H72–Cu55", "H72–Cu56", "H72–Cu60", "C65–Cu64", "C66–Cu64", "C67–Cu61", "C68–Cu61", "C69–Cu49"]}, "outcome": "One saddle was found on the path. The path's largest rise is from the surface before the step to the products apart.", "values": [{"quantity": "barrier", "definition": "The energy of the saddle less that of the surface before the step.", "eV": {"r²SCAN+rVV10": 1.14, "rev-vdW-DF2": 1.03, "RPBE": 1.01}, "agreement": "The slab's 2 methods with dispersion span 0.11 eV, or 10% of r²SCAN+rVV10's value.", "zero_point_term_to_add_eV": {"r²SCAN+rVV10": -0.04}}, {"quantity": "reverse barrier", "definition": "The energy of the saddle less that of the path's end.", "eV": {"r²SCAN+rVV10": 0.58, "rev-vdW-DF2": 0.63, "RPBE": 0.74}, "agreement": "The slab's 2 methods with dispersion span 0.05 eV, or 9% of r²SCAN+rVV10's value.", "zero_point_term_to_add_eV": {"r²SCAN+rVV10": -0.18}}, {"quantity": "largest rise", "definition": "Each method's own largest rise from one state to a later one, between the reactants and the products, among the states that it calculated. In r²SCAN+rVV10 it's from the surface before the step to the products apart.", "eV": {"r²SCAN+rVV10": 1.49, "rev-vdW-DF2": 1.03, "RPBE": 1.01}, "agreement": "The slab's 2 methods with dispersion span 0.46 eV, or 31% of r²SCAN+rVV10's value.", "zero_point_term_to_add_eV": {"r²SCAN+rVV10": 0.13}}, {"quantity": "reaction energy", "definition": "The energy of the products apart less that of the surface before the step. It's negative where the step releases energy. The surface after was relaxed from this path's end, and may not be in its lowest form.", "eV": {"r²SCAN+rVV10": 1.49, "rev-vdW-DF2": 0.94, "RPBE": -0.48}, "agreement": "The slab's 2 methods with dispersion agree on the sign, and span 0.55 eV, or 37% of r²SCAN+rVV10's value. RPBE, without dispersion, has the opposite sign to r²SCAN+rVV10.", "zero_point_term_to_add_eV": {"r²SCAN+rVV10": 0.13}}, {"quantity": "reaction energy before anything leaves", "definition": "The energy of the path's end less that of the surface before the step.", "eV": {"r²SCAN+rVV10": 0.56, "rev-vdW-DF2": 0.39, "RPBE": 0.28}, "agreement": "The slab's 2 methods with dispersion agree on the sign, and span 0.17 eV, or 30% of r²SCAN+rVV10's value. RPBE, without dispersion, has the same sign as r²SCAN+rVV10.", "zero_point_term_to_add_eV": {"r²SCAN+rVV10": 0.13}}, {"quantity": "desorption energy of what leaves", "definition": "The energy of the products apart less that of the path's end. It includes the surface's relaxation afterwards, and no barrier to it was searched for.", "eV": {"r²SCAN+rVV10": 0.93, "rev-vdW-DF2": 0.54, "RPBE": -0.75}, "agreement": "The slab's 2 methods with dispersion agree on the sign, and span 0.39 eV, or 42% of r²SCAN+rVV10's value. RPBE, without dispersion, has the opposite sign to r²SCAN+rVV10.", "zero_point_term_to_add_eV": {"r²SCAN+rVV10": -0.01}}], "rate_constants": {"about": "log₁₀ of rates in s⁻¹ over one saddle at one site, by harmonic transition-state theory. Each takes its method's energies, and r²SCAN+rVV10's quantum vibrations of the atoms that the zero-point terms cover, with those under 50 cm⁻¹ raised to that. The spread is that of the methods with dispersion. It isn't the whole error, since tunnelling, other paths, anharmonic motion and the other atoms' entropy are left out. None is given where a barrier is too low for the theory, or from a molecule that the method binds by under 3kT. They haven't been checked against measurements, and aren't rates of growth or etching.", "tables": [{"of": "From the surface before the step over the saddle. The products lie above this saddle, so the whole step can be far slower.", "rates": [{"celsius": 100, "log10_per_second": {"r²SCAN+rVV10": -2.3, "rev-vdW-DF2": -0.8, "RPBE": -0.6}, "spread_in_decades": 1.5}, {"celsius": 200, "log10_per_second": {"r²SCAN+rVV10": 0.9, "rev-vdW-DF2": 2.1, "RPBE": 2.3}, "spread_in_decades": 1.2}, {"celsius": 300, "log10_per_second": {"r²SCAN+rVV10": 3.0, "rev-vdW-DF2": 4.0, "RPBE": 4.1}, "spread_in_decades": 1.0}, {"celsius": 400, "log10_per_second": {"r²SCAN+rVV10": 4.5, "rev-vdW-DF2": 5.3, "RPBE": 5.4}, "spread_in_decades": 0.8}]}, {"of": "Backwards from the path's end over the saddle. The molecule can desorb instead, so this doesn't rank gases by how readily they react.", "rates": [{"celsius": 100, "log10_per_second": {"r²SCAN+rVV10": 7.3, "rev-vdW-DF2": 6.5, "RPBE": null}, "spread_in_decades": 0.8}, {"celsius": 200, "log10_per_second": {"r²SCAN+rVV10": 8.5, "rev-vdW-DF2": 7.9, "RPBE": null}, "spread_in_decades": 0.6}, {"celsius": 300, "log10_per_second": {"r²SCAN+rVV10": 9.3, "rev-vdW-DF2": 8.9, "RPBE": null}, "spread_in_decades": 0.4}, {"celsius": 400, "log10_per_second": {"r²SCAN+rVV10": 9.9, "rev-vdW-DF2": 9.5, "RPBE": null}, "spread_in_decades": 0.4}]}]}, "notes": ["A separate search over sites and conformers found no product of this equation alone that lies more than 0.05 eV below this path's."], "states": {"about": "All of these are r²SCAN+rVV10's, unless a key names another method. An atom's number is its place in the cell, and a bonded neighbour is any atom within about 1.3 times the sum of the covalent radii, which at a saddle can be a mere contact. Energies count from the surface before the step, with any arriving gas far away. An imaginary wavenumber is from DFT's curvature along a direction that the optimiser's model gave, so its size is a lower limit. Where a molecule has no bound empty level, its LUMO is a state of its box. A d band's centre is taken from 10 eV below the Fermi level to 5 eV above. The dipole is the whole cell's, and is positive where its positive end is on top.", "in_order": [{"state": "the surface before the step", "is": "a minimum", "energy_eV": 0.0, "lengths_Å": {"H72–C67": 3.61, "H72–Cu55": 1.74, "H72–Cu56": 1.73, "H72–Cu60": 1.73, "C65–Cu64": 2.39, "C66–Cu64": 2.23, "C67–Cu61": 2.23, "C68–Cu61": 2.38, "C69–Cu49": 2.16}, "bonded_neighbours_Å": {"Cu49": "C69 2.16, 9 Cu at 2.49 to 2.62", "Cu55": "H72 1.74, 9 Cu at 2.49 to 2.56", "Cu56": "H72 1.73, 9 Cu at 2.49 to 2.56", "Cu60": "H72 1.73, 9 Cu at 2.49 to 2.55", "Cu61": "C67 2.23, C68 2.38, 9 Cu at 2.50 to 2.63", "Cu64": "C66 2.23, 9 Cu at 2.50 to 2.63", "C65": "H70 1.08, C66 1.42, C69 1.43", "C66": "H71 1.08, C65 1.42, C67 1.44, Cu64 2.23", "C67": "H73 1.08, C68 1.42, C66 1.44, Cu61 2.23", "C68": "H74 1.08, C67 1.42, C69 1.43, Cu61 2.38", "C69": "H75 1.08, C65 1.43, C68 1.43, Cu49 2.16", "H72": "Cu56 1.73, Cu60 1.73, Cu55 1.74"}, "bader_charges_e": {"Cu49": 0.12, "Cu55": 0.07, "Cu56": 0.07, "Cu60": 0.12, "Cu61": 0.12, "Cu64": 0.12, "C65": -0.11, "C66": -0.13, "C67": -0.13, "C68": -0.11, "C69": -0.14, "H72": -0.32}, "work_function_eV": 4.11, "d_band_centres_from_the_fermi_level_eV": {"Cu49": -2.94, "Cu55": -2.86, "Cu56": -2.86, "Cu60": -2.92, "Cu61": -2.91, "Cu64": -2.92}, "dipole_e_Å": 0.42}, {"state": "the path's start", "is": "a minimum", "energy_eV": 0.02, "lengths_Å": {"H72–C67": 3.35, "H72–Cu55": 3.1, "H72–Cu56": 1.72, "H72–Cu60": 1.75, "C65–Cu64": 3.01, "C66–Cu64": 2.27, "C67–Cu61": 2.78, "C68–Cu61": 2.16, "C69–Cu49": 2.34}, "other_bonds_since_the_reactants": "Cu49–C65, Cu57–H72 and Cu64–C67 formed"}, {"state": "the saddle", "is": "a saddle", "energy_eV": 1.14, "lengths_Å": {"H72–C67": 1.47, "H72–Cu55": 3.13, "H72–Cu56": 2.03, "H72–Cu60": 1.67, "C65–Cu64": 2.16, "C66–Cu64": 2.56, "C67–Cu61": 2.99, "C68–Cu61": 2.29, "C69–Cu49": 2.92}, "angles_deg": {"Cu55–H72–C67": 110, "Cu56–H72–C67": 160, "Cu60–H72–C67": 95, "Cu61–C67–H72": 77}, "imaginary_wavenumber_per_cm": 1138, "bonded_neighbours_Å": {"Cu49": "9 Cu at 2.47 to 2.55", "Cu55": "9 Cu at 2.43 to 2.55", "Cu56": "9 Cu at 2.49 to 2.55", "Cu60": "H72 1.67, C67 2.32, 9 Cu at 2.48 to 2.69", "Cu61": "C68 2.29, C69 2.36, 9 Cu at 2.47 to 2.69", "Cu64": "C65 2.16, 9 Cu at 2.52 to 2.62", "C65": "H70 1.08, C66 1.42, C69 1.44, Cu64 2.16", "C66": "H71 1.08, C65 1.42, C67 1.47", "C67": "H73 1.09, C66 1.47, C68 1.47, Cu60 2.32", "C68": "H74 1.08, C69 1.40, C67 1.47, Cu61 2.29", "C69": "H75 1.08, C68 1.40, C65 1.44, Cu61 2.36", "H72": "Cu60 1.67"}, "bader_charges_e": {"Cu49": 0.0, "Cu55": -0.05, "Cu56": 0.0, "Cu60": 0.13, "Cu61": 0.11, "Cu64": 0.11, "C65": -0.13, "C66": -0.13, "C67": -0.1, "C68": -0.12, "C69": -0.1, "H72": -0.09}, "work_function_eV": 3.85, "dipole_e_Å": 0.53}, {"state": "the path's end", "is": "a minimum", "energy_eV": 0.56, "lengths_Å": {"H72–C67": 1.1, "H72–Cu55": 3.23, "H72–Cu56": 3.2, "H72–Cu60": 2.24, "C65–Cu64": 2.28, "C66–Cu64": 2.21, "C67–Cu61": 3.11, "C68–Cu61": 2.21, "C69–Cu49": 2.74}, "bonded_neighbours_Å": {"Cu49": "9 Cu at 2.47 to 2.58", "Cu55": "9 Cu at 2.47 to 2.52", "Cu56": "9 Cu at 2.47 to 2.52", "Cu60": "9 Cu at 2.45 to 2.59", "Cu61": "C68 2.21, C69 2.30, 9 Cu at 2.50 to 2.62", "Cu64": "C66 2.21, C65 2.28, 9 Cu at 2.51 to 2.62", "C65": "H70 1.08, C66 1.40, C69 1.46, Cu64 2.28", "C66": "H71 1.08, C65 1.40, C67 1.51, Cu64 2.21", "C67": "H72 1.10, H73 1.11, C68 1.51, C66 1.51", "C68": "H74 1.08, C69 1.40, C67 1.51, Cu61 2.21", "C69": "H75 1.08, C68 1.40, C65 1.46, Cu61 2.30", "H72": "C67 1.10"}, "bader_charges_e": {"Cu49": 0.02, "Cu55": -0.05, "Cu56": -0.05, "Cu60": 0.02, "Cu61": 0.12, "Cu64": 0.12, "C65": -0.12, "C66": -0.12, "C67": 0.03, "C68": -0.12, "C69": -0.12, "H72": 0.02}, "work_function_eV": 3.76, "dipole_e_Å": 0.58, "other_bonds_since_the_reactants": "Cu61–C69 formed"}, {"state": "the surface after the step", "is": "a minimum", "bonded_neighbours_Å": {"Cu49": "9 Cu at 2.50 to 2.52", "Cu55": "9 Cu at 2.50 to 2.52", "Cu56": "9 Cu at 2.50 to 2.52", "Cu60": "9 Cu at 2.50 to 2.52", "Cu61": "9 Cu at 2.50 to 2.52", "Cu64": "9 Cu at 2.50 to 2.52"}, "bader_charges_e": {"Cu49": -0.03, "Cu55": -0.03, "Cu56": -0.03, "Cu60": -0.03, "Cu61": -0.03, "Cu64": -0.03}, "work_function_eV": 4.93, "dipole_e_Å": 0.0}, {"state": "the leaving gas", "is": "a molecule of C₅H₆", "lengths_Å": {"H72–C67": 1.1}, "bonded_neighbours_Å": {"C65": "H70 1.08, C66 1.35, C69 1.46", "C66": "H71 1.08, C65 1.35, C67 1.50", "C67": "H72 1.10, H73 1.10, C66 1.50, C68 1.50", "C68": "H74 1.08, C69 1.35, C67 1.50", "C69": "H75 1.08, C68 1.35, C65 1.46", "H72": "C67 1.10"}, "bader_charges_e": {"C65": -0.04, "C66": -0.05, "C67": 0.02, "C68": -0.05, "C69": -0.04, "H72": 0.03}, "homo_lumo_gap_eV": {"r²SCAN+rVV10": 4.15}}]}, "structures": {"about": "Positions in Å of the reacting groups and the atoms that hold them, with the vacuum along +z. The slab is periodic in its plane, so two bonded atoms may be printed a cell apart. The minima and saddles are r²SCAN+rVV10's.", "the path's start": "Cu49 10.12 5.86 12.23; Cu55 5.02 1.44 12.13; Cu56 3.76 3.63 12.19; Cu57 5.00 5.81 12.16; Cu60 6.24 3.62 12.16; Cu61 7.53 5.85 12.21; Cu64 8.79 3.57 12.23; C65 10.19 5.19 14.36; C66 9.51 3.92 14.36; C67 8.11 4.17 14.35; C68 7.91 5.59 14.32; C69 9.20 6.21 14.35; H70 11.23 5.33 14.59; H71 9.97 2.97 14.59; H72 4.99 4.37 13.13; H73 7.34 3.44 14.55; H74 6.99 6.09 14.60; H75 9.38 7.26 14.53", "the saddle": "Cu49 10.09 5.82 12.11; Cu55 5.01 1.42 12.11; Cu56 3.75 3.64 12.15; Cu57 5.00 5.82 12.12; Cu60 6.25 3.57 12.19; Cu61 7.56 5.91 12.24; Cu64 8.82 3.61 12.22; C65 8.62 3.98 14.35; C66 7.38 3.29 14.31; C67 6.29 4.27 14.40; C68 6.95 5.59 14.42; C69 8.34 5.39 14.41; H70 9.57 3.53 14.60; H71 7.25 2.24 14.53; H72 5.27 4.27 13.35; H73 5.48 4.07 15.09; H74 6.45 6.51 14.67; H75 9.09 6.16 14.57", "the path's end": "Cu49 10.08 5.83 12.10; Cu55 5.02 1.45 12.12; Cu56 3.76 3.64 12.12; Cu57 5.01 5.82 12.12; Cu60 6.24 3.61 12.09; Cu61 7.51 5.86 12.30; Cu64 8.82 3.59 12.30; C65 9.24 4.48 14.35; C66 8.31 3.44 14.44; C67 6.97 4.05 14.76; C68 7.16 5.51 14.44; C69 8.53 5.75 14.35; H70 10.31 4.39 14.47; H71 8.57 2.42 14.71; H72 6.09 3.56 14.32; H73 6.82 3.96 15.86; H74 6.43 6.27 14.72; H75 9.01 6.71 14.47"}, "run_times": ["search for the lowest product with the learned potential PET-MAD and D3(BJ), 2 runs (75 atoms): 201 to 968 s each on 16 vCPUs (Intel Xeon).", "first guesses at the step's saddles with the learned potential PET-MAD and D3(BJ), 2 runs (75 atoms): 489 to 703 s each on 16 vCPUs (AMD EPYC).", "relaxations with a learned potential, and not DFT, 2 runs (64 to 75 atoms): 4 to 38 s each on one shared H100.", "checks of the proposed structures with the learned potential PET-MAD and D3(BJ), 3 runs (75 atoms): 18 to 169 s each on 8 vCPUs (AMD EPYC, Intel Xeon).", "r²SCAN+rVV10 relaxation in our DFT code, with the learned potential PET-MAD choosing the steps, 9 runs (64 to 75 atoms): 60 to 531 s each on 16 vCPUs (AMD EPYC, Intel Xeon).", "r²SCAN+rVV10 single point in our DFT code, with a search for lower electronic states, 12 runs (64 to 75 atoms): 388 to 2,601 s each on 16 vCPUs (AMD EPYC, AMD EPYC 9755, Intel Xeon).", "r²SCAN+rVV10 relaxation of a molecule in our DFT code, with the learned potential PET-MAD choosing the steps, 3 runs (11 atoms): 28 to 69 s each on 8 vCPUs (AMD EPYC, Intel Xeon).", "r²SCAN+rVV10 single point of a molecule in our DFT code, with a search for lower electronic states, 3 runs (11 atoms): 58 to 75 s each on 8 vCPUs (AMD EPYC, AMD EPYC 9755, Intel Xeon).", "search for the step's paths with the learned potential PET-MAD and D3(BJ) (75 atoms): 3,035 s on 16 vCPUs (Intel Xeon).", "searches for saddles and their ends with a learned potential, and not DFT, 3 runs (75 atoms): 2 to 168 s each on one shared H100.", "turning groups about their bonds, with no energies: 2 s on 4 vCPUs (AMD EPYC).", "r²SCAN+rVV10 search for saddles and their ends in our DFT code, with the learned potential PET-MAD choosing the steps (75 atoms): 6,014 s on 16 vCPUs (Intel Xeon).", "rev-vdW-DF2 single point of a molecule in our DFT code, with a search for lower electronic states (11 atoms): 24 s on 8 vCPUs (Intel Xeon).", "RPBE single point of a molecule in our DFT code, with a search for lower electronic states (11 atoms): 13 s on 8 vCPUs (Intel Xeon).", "rev-vdW-DF2 single point in our DFT code, with a search for lower electronic states (75 atoms): 358 s on 16 vCPUs (AMD EPYC).", "RPBE single point in our DFT code, with a search for lower electronic states (75 atoms): 482 s on 16 vCPUs (AMD EPYC).", "rev-vdW-DF2 single points on 3 structures in our DFT code, with a search for lower electronic states (75 atoms): 1,104 s on 16 vCPUs (AMD EPYC).", "RPBE single points on 3 structures in our DFT code, with a search for lower electronic states (75 atoms): 1,074 s on 16 vCPUs (Intel Xeon).", "r²SCAN+rVV10 force constants by finite differences in our DFT code, 4 runs (64 to 75 atoms): 827 to 7,952 s each on 16 vCPUs (AMD EPYC, Intel Xeon).", "r²SCAN+rVV10 force constants by finite differences in our DFT code (11 atoms): 295 s on 8 vCPUs (Intel Xeon)."]}